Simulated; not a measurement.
{"formula": "Co3Mn3Ti2O16", "space_group": "Cm", "property": "effective masses", "method": {"name": "r²SCAN+U without spin–orbit coupling or phonons, as the bare bands' conductivity masses, averaged over each edge's carriers at 300 K", "program": "The DFT code and BoltzTraP2 26.3.1"}, "notes": ["A carrier's mass is the harmonic mean over directions.", "The distance to the next band is the least at one k-point, among the states within 0.1 eV of the edge.", "The moments are held in their order, which a real crystal may have lost at 300 K. Another order, even of nearly the same energy, can halve or double a heavy mass.", "Values are capped at 50 mₑ. A heavier mass is only rough, and the interpolation's noise can make it far too light.", "These masses can depend strongly on the U, and with the same U two codes differed by a quarter in one of our tests. Real carriers in such a crystal may hop as small polarons, which are left out.", "The remaining notes are on the crystal's structure and ground state.", "In our tests on oxides, the gap in r²SCAN with a U missed measured ones by 0.5 eV on average, and was about as often too wide as too narrow.", "r²SCAN+U can choose the wrong magnetic order, or give one to a crystal that really has none."], "caution": "Some of these results are doubtful; see the notes after them.", "structure": {"cell": {"a": 9.737, "b": 5.632, "c": 8.908, "beta": 90.79}, "sites": [["Co", "2a", 0, 0, 0], ["Co", "4b", 0.0842, 0.2517, 0.499], ["Mn", "2a", 0.3361, 0, 0.4967], ["Mn", "4b", 0.2511, 0.2524, 0.9963], ["Ti", "2a", 0.5013, 0, 0.2182], ["Ti", "2a", 0.8363, 0, 0.7162], ["O", "2a", 0.0059, 0, 0.6052], ["O", "2a", 0.1674, 0, 0.3921], ["O", "2a", 0.1669, 0, 0.892], ["O", "2a", 0.3343, 0, 0.111], ["O", "2a", 0.5015, 0, 0.6077], ["O", "2a", 0.6493, 0, 0.3834], ["O", "2a", 0.686, 0, 0.8735], ["O", "2a", 0.8338, 0, 0.1075], ["O", "4b", 0.085, 0.2448, 0.1083], ["O", "4b", 0.2496, 0.2476, 0.609], ["O", "4b", 0.4103, 0.2798, 0.8782], ["O", "4b", 0.4293, 0.2237, 0.3771]], "relaxed_in": "r²SCAN+U (U = 2.3 eV on Co, 1.7 eV on Mn and 1.4 eV on Ti)", "starting_structure": "a calculated one from the Materials Project"}, "values": {"electron_mass_mₑ": 19, "electron_masses_by_direction_mₑ": {"along b": 7.1, "at 9° from the normal to the ab plane": "over 50", "at 9° from a": "over 50"}, "electron_density_of_states_mass_mₑ": 15, "effective_density_of_conduction_states_at_300_K_per_cm3": 1.5e+21, "distance_to_the_next_conduction_band_of_its_spin_eV": 0.01, "hole_mass_mₑ": 18, "hole_masses_by_direction_mₑ": {"at 6° from [101]": 8.6, "along b": 31, "at 11° from [10−1]": "over 50"}, "hole_density_of_states_mass_mₑ": 14, "effective_density_of_valence_states_at_300_K_per_cm3": 1.3e+21, "distance_to_the_next_valence_band_of_its_spin_eV": 0.07}, "ground_state": {"method": "r²SCAN+U", "program": "dft", "energy_above_hull_meV_per_atom": 117, "magnetic_order": "antiferromagnetic"}, "notes_on_the_results": {"notes": ["Electrons: 7.11 mₑ along b, 88 at 9° from the normal to the ab plane and 130 at 9° from a, with a harmonic mean of 18.8. Their density-of-states mass, with all bands and valleys, is 15.1 mₑ. At the edge's own wavevector, the next band of its spin lies 0.02 eV higher. Among the states within 0.1 eV of the edge, that vertical distance falls to about 0.01 eV.", "Holes: 8.59 mₑ at 6° from [101], 30.9 along b and 57 at 11° from [10−1], with a harmonic mean of 18.0. Their density-of-states mass, with all bands and valleys, is 13.8 mₑ. At the edge's own wavevector, the next band of its spin lies 0.15 eV lower. Among the states within 0.1 eV of the edge, that vertical distance falls to about 0.07 eV.", "The gap of these bands, 1.59 eV, is well under HSE06's, 2.70, but HSE06 can overstate the gaps of such compounds, so either may be the nearer.", "The magnetic cell is twice as large as the crystal's primitive cell. That folds the bands, so the next band can be the same one, brought from another wavevector."], "on_the_method": {"known_error": "We have no test on magnets or on bands as narrow as its electrons' and holes', whose masses depend strongly on the functional and the U, and whose real carriers often hop as small polarons."}}, "run_times": {"this_property": ["r²SCAN+U single point with band energies, 8 runs (48 atoms, 90 k-points, spin-polarised): from 77 s (bands at 2 k-points) to 5.7 min (bands at 160 k-points) on 16 vCPUs (AMD EPYC), summing to 32 min.", "BoltzTraP2, band interpolation and Boltzmann transport (48 atoms, 34 bands, 233 irreducible k-points): 7 s on 4 vCPUs (AMD EPYC).", "Together these used 8.4 vCPU-hours."]}}